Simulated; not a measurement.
{"series": "Core levels of the products of the adsorption of Cl2 on Ge(100)", "what_changes": "how the surface is ended", "about": "These values are gathered from the members' own records, and the series may have further members that aren't given here. A pair of members is compared in the methods that have both. The methods disagree on it if two put it in opposite orders, each by more than any stated margin, and it's otherwise too close to tell if one is within that margin. Signs are counted likewise. A percentage is null where the mean size is within the margin. Agreement between methods doesn't show that they're right.", "quantities": [{"quantity": "Cl 2p3/2 binding energy from the clean face's vacuum level, in eV", "methods_and_checks": ["Plane-wave PAW DFT in VASP 6.6.1, as the difference of total energies with and without a core hole, corrected on a surface for the hole's periodic images. Each functional takes the same structure, which r²SCAN+rVV10 in our DFT code relaxed, mostly from a learned potential's proposal. Each element's binding energies are tied to one measured line, so the functionals' agreement on their size shows little, and it's their changes between members that test them. The runs have a frozen core, and on our test molecules r²SCAN's 2p shifts of Al, Si, P and S were on average 6 to 7% larger than all-electron PySCF's, by up to 0.6 eV, and some metals' were off by as large a share or more. A small shift whose initial- and final-state parts nearly cancel can be off by a larger one. A member with unlike atoms of an element gives the sort that its note names. Unless the quantity names an element, that atom can be of another element from one member to the next, as the one that binds comes first. Outside metals each face has its own zero, its vacuum level, so a change of binding energy between faces includes that of their potentials, and spectra wouldn't show it as it stands. Members can differ in their site and coverage, and their own records have the known errors."], "members": [{"member": "bare Ge(100), with buckled dimers (p(2×2))", "note": "2p3/2 of Cl, bonded to Ge of the surface", "r²SCAN": 203.08, "HSE06": 203.03, "PBEsol": 203.07}, {"member": "Ge(100)-(2×1), with one H on each dimer atom", "note": "2p3/2 of Cl, bonded to Ge of the surface", "r²SCAN": 203.19, "HSE06": 203.16, "PBEsol": 203.18}, {"member": "Ge(100)-(2×1), with one OH and one H on each dimer, and every OH on the same side of the row", "note": "2p3/2 of Cl, bonded to Ge of the surface", "r²SCAN": 203.39, "HSE06": 203.39, "PBEsol": 203.36}], "agreement": {"margin": 0.1, "all methods": {"on_each_member's_sign": {"agree": 3, "disagree": 0}, "on_each_pair's_order": {"agree": 3, "disagree": 0}}, "HSE06 against r²SCAN": {"on_each_member's_sign": {"agree": 3, "disagree": 0}, "on_each_pair's_order": {"agree": 3, "disagree": 0}, "mean_difference": -0.0267, "mean_absolute_difference_as_percent_of_the_mean_size": 0.0, "mean_absolute_difference_in_changes_between_members_as_percent_of_their_mean_size": 16.1}, "PBEsol against r²SCAN": {"on_each_member's_sign": {"agree": 3, "disagree": 0}, "on_each_pair's_order": {"agree": 3, "disagree": 0}, "mean_difference": -0.0167, "mean_absolute_difference_as_percent_of_the_mean_size": 0.0, "mean_absolute_difference_in_changes_between_members_as_percent_of_their_mean_size": 6.5}}}, {"quantity": "shift from free Cl2's Cl bonded to Cl, in eV", "methods_and_checks": ["Plane-wave PAW DFT in VASP 6.6.1, as the difference of total energies with and without a core hole, corrected on a surface for the hole's periodic images. Each functional takes the same structure, which r²SCAN+rVV10 in our DFT code relaxed, mostly from a learned potential's proposal. Each element's binding energies are tied to one measured line, so the functionals' agreement on their size shows little, and it's their changes between members that test them. The runs have a frozen core, and on our test molecules r²SCAN's 2p shifts of Al, Si, P and S were on average 6 to 7% larger than all-electron PySCF's, by up to 0.6 eV, and some metals' were off by as large a share or more. A small shift whose initial- and final-state parts nearly cancel can be off by a larger one. A member with unlike atoms of an element gives the sort that its note names. Unless the quantity names an element, that atom can be of another element from one member to the next, as the one that binds comes first. Outside metals each face has its own zero, its vacuum level, so a change of binding energy between faces includes that of their potentials, and spectra wouldn't show it as it stands. Members can differ in their site and coverage, and their own records have the known errors."], "members": [{"member": "bare Ge(100), with buckled dimers (p(2×2))", "note": "2p3/2 of Cl, bonded to Ge of the surface; counted from free Cl2's Cl bonded to Cl", "r²SCAN": -4.84, "HSE06": -4.87, "PBEsol": -4.84}, {"member": "Ge(100)-(2×1), with one H on each dimer atom", "note": "2p3/2 of Cl, bonded to Ge of the surface; counted from free Cl2's Cl bonded to Cl", "r²SCAN": -4.73, "HSE06": -4.73, "PBEsol": -4.73}, {"member": "Ge(100)-(2×1), with one OH and one H on each dimer, and every OH on the same side of the row", "note": "2p3/2 of Cl, bonded to Ge of the surface; counted from free Cl2's Cl bonded to Cl", "r²SCAN": -4.53, "HSE06": -4.51, "PBEsol": -4.55}], "agreement": {"margin": 0.1, "all methods": {"on_each_member's_sign": {"agree": 3, "disagree": 0}, "on_each_pair's_order": {"agree": 3, "disagree": 0}}, "HSE06 against r²SCAN": {"on_each_member's_sign": {"agree": 3, "disagree": 0}, "on_each_pair's_order": {"agree": 3, "disagree": 0}, "mean_difference": -0.00333, "mean_absolute_difference_as_percent_of_the_mean_size": 0.4, "mean_absolute_difference_in_changes_between_members_as_percent_of_their_mean_size": 16.1}, "PBEsol against r²SCAN": {"on_each_member's_sign": {"agree": 3, "disagree": 0}, "on_each_pair's_order": {"agree": 3, "disagree": 0}, "mean_difference": -0.00667, "mean_absolute_difference_as_percent_of_the_mean_size": 0.1, "mean_absolute_difference_in_changes_between_members_as_percent_of_their_mean_size": 6.5}}}, {"quantity": "shift from the substrate's own line, of a surface atom that the species has changed, in eV", "methods_and_checks": ["Plane-wave PAW DFT in VASP 6.6.1, as the difference of total energies with and without a core hole, corrected on a surface for the hole's periodic images. Each functional takes the same structure, which r²SCAN+rVV10 in our DFT code relaxed, mostly from a learned potential's proposal. Each element's binding energies are tied to one measured line, so the functionals' agreement on their size shows little, and it's their changes between members that test them. The runs have a frozen core, and on our test molecules r²SCAN's 2p shifts of Al, Si, P and S were on average 6 to 7% larger than all-electron PySCF's, by up to 0.6 eV, and some metals' were off by as large a share or more. A small shift whose initial- and final-state parts nearly cancel can be off by a larger one. A member with unlike atoms of an element gives the sort that its note names. Unless the quantity names an element, that atom can be of another element from one member to the next, as the one that binds comes first. Outside metals each face has its own zero, its vacuum level, so a change of binding energy between faces includes that of their potentials, and spectra wouldn't show it as it stands. Members can differ in their site and coverage, and their own records have the known errors."], "members": [{"member": "bare Ge(100), with buckled dimers (p(2×2))", "note": "3d5/2 of surface Ge bonded to 3 Ge, and to Cl of the species", "r²SCAN": 0.44, "HSE06": 0.47, "PBEsol": 0.4}, {"member": "Ge(100)-(2×1), with one H on each dimer atom", "note": "3d5/2 of surface Ge bonded to H and 2 Ge, and to Cl of the species", "r²SCAN": 0.74, "HSE06": 0.75, "PBEsol": 0.65}, {"member": "Ge(100)-(2×1), with one OH and one H on each dimer, and every OH on the same side of the row", "note": "3d5/2 of surface Ge bonded to 3 Ge, and to Cl of the species", "r²SCAN": 0.52, "HSE06": 0.54, "PBEsol": 0.47}], "agreement": {"margin": 0.1, "all methods": {"on_each_member's_sign": {"agree": 3, "disagree": 0}, "on_each_pair's_order": {"agree": 2, "disagree": 0, "too_close_to_tell": 1}}, "HSE06 against r²SCAN": {"on_each_member's_sign": {"agree": 3, "disagree": 0}, "on_each_pair's_order": {"agree": 2, "disagree": 0, "too_close_to_tell": 1}, "mean_difference": 0.02, "mean_absolute_difference_as_percent_of_the_mean_size": 3.5, "mean_absolute_difference_in_changes_between_members_as_percent_of_their_mean_size": 6.7}, "PBEsol against r²SCAN": {"on_each_member's_sign": {"agree": 3, "disagree": 0}, "on_each_pair's_order": {"agree": 2, "disagree": 0, "too_close_to_tell": 1}, "mean_difference": -0.06, "mean_absolute_difference_as_percent_of_the_mean_size": 10.6, "mean_absolute_difference_in_changes_between_members_as_percent_of_their_mean_size": 16.7}}}]}